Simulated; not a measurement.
{"formula": "DyCl3", "space_group": "Cmcm", "property": "lattice thermal conductivity", "of": {"temperature_K": 600}, "method": {"name": "the phonons' Boltzmann equation with three-phonon, four-phonon and isotope scattering, and wave-like tunnelling between branches, on forces from r²SCAN+rVV10", "program": "Our DFT code, phono3py 4.13 and FourPhonon 1.3, with our own scripts for the force constants", "known_error": "In our test of r²SCAN+rVV10 near 300 K on 14 crystals of layers or chains, and none of molecules, it was typically a factor of 1.4 from the measured value, and mostly too high."}, "notes": ["The conductivity is a mean over directions, for the perfect lattice as it is at 0 K, whether or not that survives to this temperature.", "The force constants were fitted to the forces in 140 randomly displaced supercells, with Born charges found by perturbation theory in our DFT code with r²SCAN.", "The strongest bonds set the cubic forces' share, which says little of a loosely held atom.", "The carriers' medians are weighted by the heat that each mode carries, and that of the free path needn't be the product of the other two. These medians follow whichever modes still carry the heat, so more scattering can raise them.", "Branches are counted from the lowest at each wavevector.", "The phonons' mesh has 1,190 wavevectors, and a listed mode's share of the heat is that of all its equivalent wavevectors together. The modes nearest Γ also stand for the longer waves that the mesh misses, so their shares, and those of the lowest frequencies, depend on the mesh.", "Tunnelling between branches is in the conductivity, and is left out of the shares of the heat and of the medians.", "The 4f levels of Dy, which scatter phonons and hold heat in a real crystal, are left out.", "An element's sites are numbered in the order in which the structure lists them.", "Wavevectors q are in the reciprocal axes of the conventional cell. After ≡ comes the shortest equivalent one.", "Our tests of these vibrations against measurement had no crystal with a partly filled 4f shell in the core.", "The remaining notes are on the crystal's structure and ground state.", "Dy is calculated as trivalent, with its 4f electrons held in the core, so their moment and levels are left out. Its PAW file is pslibrary's, regenerated with an added f projector that was set by agreement with VASP.", "The gap in r²SCAN+rVV10 is usually too narrow, but the 4f levels that are left out, above all Pr's and Tb's, can really lie inside a wide gap, and make the real one narrower still."], "caution": "Some of these results are doubtful; see the notes after them.", "structure": {"cell": {"a": 3.781, "b": 11.759, "c": 8.444}, "sites": [["Dy", "4c", 0, 0.2427, 0.25], ["Cl", "4c", 0, 0.5848, 0.25], ["Cl", "8f", 0, 0.1477, 0.5664]], "relaxed_in": "r²SCAN+rVV10", "starting_structure": "a measured one from the Crystallography Open Database"}, "values": {"conductivity_W_per_m_K": 1.6, "conductivity_by_axis_W_per_m_K": {"a": 2.5, "b": null, "c": null}, "isotopically_pure_conductivity_W_per_m_K": 1.6, "conductivity_in_100_nm_grains_W_per_m_K": 1.3, "frequency_below_which_heat_is_carried_in_100_nm_grains_cm-1": {"50%": 53, "90%": 141}, "percent_of_heat_by_the_lowest_three_branches_in_100_nm_grains": 60, "lattice_thermal_diffusivity_mm2_per_s": 0.9, "isochoric_heat_capacity_MJ_per_m3_K": 1.74, "heat_carriers": {"median_free_path_nm": 11, "median_speed_km_per_s": 2.2, "median_lifetime_ps": 4.8, "percent_of_heat_capacity_that_carries_half_the_heat": 1.6}, "frequency_below_which_heat_is_carried_cm-1": {"50%": 45, "90%": 128}, "percent_of_heat_by_frequency_cm-1": {"0 to 20": 11, "20 to 40": 35, "40 to 60": 19, "60 to 80": 11, "80 to 100": 8, "100 to 120": 5, "120 to 140": 4, "140 to 160": 1, "160 to 180": 1, "180 to 200": 1, "over 200": 5}, "percent_of_heat_by_branch": {"1": 20, "2": 16, "3": 30, "4": 10, "5": 9, "6": 4, "7 to 24": 11}, "modes_that_carry_the_most_heat": [{"branch": 3, "at": "q = (1/17, 0, 0)", "equivalent_wavevectors": 2, "frequency_cm-1": 24, "speed_km_per_s": 4.6, "lifetime_ps": 49, "percent_of_heat": 4.9}, {"branch": 3, "at": "q = (1/17, 1/5, 0)", "equivalent_wavevectors": 4, "frequency_cm-1": 27, "speed_km_per_s": 4.1, "lifetime_ps": 26, "percent_of_heat": 3.9}, {"branch": 3, "at": "q = (1/17, 1/5, 1/7)", "equivalent_wavevectors": 8, "frequency_cm-1": 36, "speed_km_per_s": 4.2, "lifetime_ps": 8.1, "percent_of_heat": 2.2}, {"branch": 3, "at": "q = (1/17, 0, 1/7)", "equivalent_wavevectors": 4, "frequency_cm-1": 34, "speed_km_per_s": 4.4, "lifetime_ps": 9.7, "percent_of_heat": 1.7}, {"branch": 3, "at": "q = (0, 1/5, 0)", "equivalent_wavevectors": 2, "frequency_cm-1": 14, "speed_km_per_s": 2.4, "lifetime_ps": 48, "percent_of_heat": 1.4}, {"branch": 3, "at": "q = (1/17, 2/5, 1/7)", "equivalent_wavevectors": 8, "frequency_cm-1": 40, "speed_km_per_s": 3.6, "lifetime_ps": 7.1, "percent_of_heat": 1.2}, {"branch": 3, "at": "q = (2/17, 1/5, 1/7)", "equivalent_wavevectors": 8, "frequency_cm-1": 54, "speed_km_per_s": 4.2, "lifetime_ps": 5.1, "percent_of_heat": 1.2}, {"branch": 3, "at": "q = (2/17, 1/5, 0)", "equivalent_wavevectors": 4, "frequency_cm-1": 49, "speed_km_per_s": 4.2, "lifetime_ps": 8.2, "percent_of_heat": 1.0}], "heat_capacity_weighted_anharmonic_linewidth_percent_of_frequency": 6.2, "cubic_forces_at_classical_thermal_displacements_percent_of_harmonic": 24, "four_phonon_percent_of_heat_carrying_phonons_scattering": 13, "tunnelling_percent_of_conductivity": 11}, "ground_state": {"method": "r²SCAN+rVV10", "program": "our DFT code", "energy_above_hull_meV_per_atom": 0, "magnetic_order_without_4f_moments": "none"}, "notes_on_the_results": {"notes": ["The lowest value by direction isn't settled, since much of it is tunnelling between modes, which this method overestimates across weakly bound layers or chains. So only the highest counts as a value.", "The conductivity would be 15% higher without four-phonon scattering, and 4% lower in the relaxation-time approximation.", "Our own correction for the longest sound waves, which phono3py's mesh samples poorly, gives 8% of the conductivity.", "The grains' walls are taken to scatter every phonon. The conductivity in grains includes 0.18 W/(m K) of tunnelling, which was calculated again with the walls' scattering added to the modes' widths.", "Tunnelling isn't calculated again for the mean values without four-phonon scattering and with one isotope of each element, but is held at 0.18 W/(m K).", "By the fitted force constants, the lowest optical mode at Γ is 65 cm⁻¹, moving the atoms mostly along b, with 81% of its kinetic energy on Dy and 19% on Cl (13% on Cl1); and the lowest mode of the waves that double the cell, at the zone-boundary point q = (1, 0, 0) ≡ (0, 1, 0), is 25 cm⁻¹, moving the atoms mostly along c, with 65% of its kinetic energy on Dy and 35% on Cl (23% on Cl2 and 12% on Cl1). Under 40 cm⁻¹ the fit can be off by tens of cm⁻¹, and can hide a weak instability. A mode can be low because its atoms are heavy, so these shares needn't show which atom is held most loosely.", "At 600 K its phonons are strongly damped. Heat then also shifts their frequencies, which is left out, and can change the value by a third or more.", "A separate calculation of its harmonic spectrum, by frozen waves, found no imaginary mode at its own wavevectors."]}, "run_times": {"this_property": ["Drawing of randomly displaced supercells: 2 s on 4 vCPUs (AMD EPYC).", "Our DFT code, r²SCAN+rVV10 single point, 94 runs: from 6 s (24 atoms, 2×2×2 k-mesh) to 68 s (40 atoms, 4 k-points) on 4 vCPUs, summing to 23 min.", "Our DFT code, r²SCAN+rVV10 single point, 50 runs: from 7 s (32 atoms, 8 k-points) to 17 s (40 atoms, 2×2×2 k-mesh) on 16 vCPUs, summing to 9.0 min.", "Our DFT code, r²SCAN DFPT permittivity and Born charges with their ground state (8 atoms, 48 k-points, 48-point k-mesh for the field's response in a reduced basis, 240-point k-mesh for the sum of the electric susceptibility): 3.4 min on 4 vCPUs (Intel Xeon Platinum 8259CL).", "phono3py and FourPhonon, phonon Boltzmann transport with three-phonon scattering and randomly sampled four-phonon processes, after a fit of force constants to given forces (8 atoms, 1,190 three-phonon q-points): 4.4 min on 16 vCPUs (AMD EPYC).", "Together these used 5.3 vCPU-hours."]}}